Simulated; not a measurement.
{"formula": "Sc11Pd4In9", "space_group": "Cmmm", "property": "relaxed structure and formation energy", "method": {"name": "r²SCAN", "program": "dft", "known_error": "On alloys and other crystals with few anions or none in our tests, it missed measured formation enthalpies by 0.05 eV per atom and volumes by 1.5% on average. Its competing phases and elements may have used any of our builds. Put on one zero, their energies agreed within 0.13 meV per atom in nine of ten, but about one magnetic run in fifty ended in another state."}, "notes": ["A learned potential took the relaxation's first steps, and DFT finished it. No distortion of lower symmetry was looked for, except any that an order of spins or orbitals brings, so the crystal may be unstable against one.", "The hull is built from a list of measured and predicted phases of these elements, in the same method. Most of those were relaxed by a learned potential and then loosely by DFT, which in a few left the potential's cell as it was.", "In our tests the cohesive energies of 22 transition metals missed by 0.4 eV per atom on average, and a compound carries its elements' errors in proportion.", "The states at the Fermi level are averaged over about 0.1 eV.", "A label such as Sc1 counts that element's sites, in the structure's order.", "The formation energy is relative to hcp Sc (ferromagnetic in r²SCAN, unlike the real metal; the moments lower that metal by about 40 meV per Sc atom), fcc Pd (ferromagnetic in r²SCAN, unlike the real metal; the moments lower that metal by about 10 meV per Pd atom) and tetragonal In.", "Our list of phases has no other structure of this formula, so none was compared."], "caution": "Some of these results are doubtful; see the notes after them.", "structure": {"cell": {"a": 14.057, "b": 21.078, "c": 3.39}, "sites": [["Sc", "2a", 0, 0, 0], ["Sc", "4g", 0.3081, 0, 0], ["Sc", "4i", 0, 0.1581, 0], ["Sc", "4i", 0, 0.3716, 0], ["Sc", "8p", 0.2419, 0.1721, 0], ["Pd", "8q", 0.152, 0.3986, 0.5], ["In", "2c", 0.5, 0, 0.5], ["In", "8q", 0.1066, 0.2609, 0.5], ["In", "8q", 0.1439, 0.0727, 0.5]], "relaxed_in": "r²SCAN", "before_relaxation": {"source": "a calculated one from the Alexandria database", "space_group": "Cmmm", "cell": {"a": 14.104, "b": 21.122, "c": 3.411}, "sites": [["Sc", "2a", 0, 0, 0], ["Sc", "4g", 0.3058, 0, 0], ["Sc", "4i", 0, 0.1582, 0], ["Sc", "4i", 0, 0.37, 0], ["Sc", "8p", 0.2419, 0.1723, 0], ["Pd", "8q", 0.1516, 0.3988, 0.5], ["In", "2c", 0.5, 0, 0.5], ["In", "8q", 0.1074, 0.2601, 0.5], ["In", "8q", 0.1426, 0.0731, 0.5]]}}, "values": {"formation_energy_eV_per_atom": -0.728, "energy_above_hull_meV_per_atom": 2, "cohesive_energy_eV_per_atom": 4.16, "band_gap_eV": 0.0, "states_at_fermi_level_per_eV_per_atom": 0.45, "unenhanced_sommerfeld_coefficient_mJ_per_K2_per_mol_of_atoms": 1.05, "density_g_per_cm3": 6.46, "volume_Å3_per_atom": 20.92, "magnetic_order": "ferromagnetic", "kind_of_order_is_decided_in_this_method": false, "net_moment_μB_per_formula_unit": 0.7, "dimensions_of_bonding": 3, "is_polar": false, "nearest_neighbours_Å": {"Sc–Pd": 2.71, "Pd–In": 2.93, "Sc–In": 3.03}, "neighbours": {"Sc1": "8 In at 3.05 Å and 4 Sc (2 at 3.33 and 2 at 3.39 Å) [cuboctahedron]", "Sc2 and Sc4": "4 Pd at 2.79 Å, 6 In at 3.19 to 3.25 Å and 2 Sc at 3.39 Å", "Sc3": "8 In (4 at 3.13 and 4 at 3.19 Å) and 5 Sc (1 at 3.33, 2 at 3.39 and 2 at 3.41 Å)", "Sc5": "2 Pd at 2.71 Å (78° apart), 6 In (2 at 3.03, 2 at 3.07 and 2 at 3.16 Å) and 4 Sc (1 at 3.29, 2 at 3.39 and 1 at 3.41 Å)", "Pd": "6 Sc (2 at 2.71 and 4 at 2.79 Å) and 3 In (1 at 2.93, 1 at 2.97 and 1 at 3.02 Å)", "In1": "4 Pd at 3.02 Å, 8 Sc at 3.19 Å and 2 In at 3.39 Å", "In2": "1 Pd at 2.97 Å, 3 In (1 at 3.00 and 2 at 3.39 Å) and 8 Sc at 3.07 to 3.25 Å [anticuboctahedron]", "In3": "1 Pd at 2.93 Å, 8 Sc at 3.03 to 3.25 Å and 3 In (1 at 3.06 and 2 at 3.39 Å) [distorted anticuboctahedron]"}, "shortest_distances_of_other_pairs_Å": {"Pd–Pd": 3.39}, "lowest_mixture_of_other_formulas": [{"formula": "Sc5Pd2In4", "space_group": "Pbam", "share_of_atoms": 0.917, "formation_energy_eV_per_atom": -0.746, "structure_is_by_analogy": true}, {"formula": "ScIn", "space_group": "P4/mmm", "share_of_atoms": 0.083, "formation_energy_eV_per_atom": -0.556, "structure_is_from": "the Materials Project"}], "energy_above_that_mixture_meV_per_atom": 2}, "notes_on_the_results": {"notes": ["The relaxed crystal is itself among the listed phases, one from Alexandria.", "The magnetic order is undecided, since the lowest states are too close to rank with confidence. DFT often gives a metal weak moments that the real one lacks, so this one's may not be real."]}, "run_times": {"relaxation_and_ground_state": ["The learned potential PET-MAD, first guess at the structure, which DFT may not use (24 atoms): 16 s on 4 vCPUs (AMD EPYC).", "r²SCAN single point, 2 runs (24 atoms): 27 s (64 k-points, light settings) and 56 s (20 k-points, spin-polarised) on 4 vCPUs (Intel Xeon).", "r²SCAN single point, 20 runs (spin-polarised): from 14 s (24 atoms, 64 k-points, light settings) to 2.6 min (96 atoms, 16 k-points, light settings) on 16 vCPUs, summing to 22 min.", "r²SCAN relaxation (24 atoms, 99 k-points, spin-polarised, 4 steps): 72 s on 16 vCPUs (Intel Xeon).", "r²SCAN single point with band energies (24 atoms, 192 k-points, bands at 104 k-points, spin-polarised): 64 s on 16 vCPUs (AMD EPYC).", "Together these used 6.5 vCPU-hours."]}}